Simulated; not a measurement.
{"formula": "Ca5Ir3O12", "space_group": "P-62m", "property": "magnetic ground state among collinear orders", "method": {"name": "r²SCAN", "program": "The DFT code, and the DFT code for spin–orbit coupling, in r²SCAN's locally collinear form", "known_error": "On oxides and halides that come out as metals without a U in our tests, it told rightly whether a magnet has a net moment or is an antiferromagnet in 25 of 44, and gave moments to 32 of 38 that have no magnetic order."}, "notes": ["The moments are spins alone, and a site's is that within a sphere whose radius is about 0.4 of its atom's shortest bond. That holds only a third to three quarters of a 4d or 5d ion's spin.", "A label such as O1 counts that element's sites, in the structure's order.", "The values with spin–orbit coupling rest on a further run, with no atom moved and the spins started along c. All the others leave it out.", "Without a U, r²SCAN can turn an insulating oxide or halide with moments into a metal.", "The magnetic orders were compared without spin–orbit coupling, which is strong on Ir, and can change which is lowest.", "r²SCAN can give a metal moments that are too large, or that the real one lacks, and can choose the wrong order."], "caution": "Some of these results are doubtful; see the notes after them.", "values": {"magnetic_order": "ferrimagnetic", "kind_of_order_is_decided_in_this_method": false, "net_moment_μB_per_formula_unit": 1.66, "magnetisation_T": 0.079, "site_moments_μB": {"Ir": [0.73, -0.73], "O1": [0.11, -0.11], "O2": [0.08, -0.08], "O3": [0.17, -0.16]}, "spin_polarisation_at_fermi_level_percent": -35, "with_spin_orbit": {"sizes_of_spin_moments_μB": {"Ir": 0.63, "O": {"from": 0.08, "to": 0.14}}, "net_spin_moment_μB_per_formula_unit": 1.44}, "without_it_on_the_same_k_points": {"sizes_of_spin_moments_μB": {"Ir": 0.74, "O": {"from": 0.08, "to": 0.17}}, "net_spin_moment_μB_per_formula_unit": 1.67}, "list_of_orders": [{"order": "the ground state's order (spins opposed in none of the Ir–Ir pairs at 3.20 Å, 2/3 at 5.40 Å and 2/3 at 5.44 Å)", "energy_meV_per_magnetic_atom": -8.7}, {"order": "spins opposed in none of the Ir–Ir pairs at 3.20 Å, none at 5.40 Å and 2/3 at 5.44 Å", "energy_meV_per_magnetic_atom": -6.2}, {"order": "spins opposed in none of the Ir–Ir pairs at 3.20 Å, 2/3 at 5.40 Å and 1/3 at 5.44 Å", "energy_meV_per_magnetic_atom": -5.8}, {"order": "parallel spins", "energy_meV_per_magnetic_atom": 0}, {"order": "spins opposed in all of the Ir–Ir pairs at 3.20 Å, none at 5.40 Å and 2/3 at 5.44 Å", "energy_meV_per_magnetic_atom": 7.0}]}, "structure": {"cell": {"a": 9.393, "c": 3.205}, "sites": [["Ca", "2c", "1/3", "2/3", 0], ["Ca", "3f", 0.285, 0, 0], ["Ir", "3g", 0.6683, 0, 0.5], ["O", "3f", 0.538, 0, 0], ["O", "3f", 0.8017, 0, 0], ["O", "6k", 0.2058, 0.4452, 0.5]], "relaxed_in": "r²SCAN", "starting_structure": "a calculated one from the Open Quantum Materials Database"}, "ground_state": {"method": "r²SCAN", "program": "The DFT code, and the DFT code for spin–orbit coupling, in r²SCAN's locally collinear form", "energy_above_hull_meV_per_atom": 0}, "notes_on_the_results": {"notes": ["By their coarse meshes of k-points, the list's energies can be several meV off.", "The polarisation is averaged over about 0.1 eV, and is negative since it favours the minority spin.", "The magnetic order is undecided, since the lowest states are too close to rank with confidence. One of them has opposed spins and no net moment, and the values are for another. Spins are parallel out to 3.20 Å, and opposed in 2/3 of the Ir–Ir pairs at 5.40 Å and in 2/3 at 5.44 Å.", "This is the lowest state found from nine collinear starts. The list's distances and energies, per Ir, are from rougher runs with fewer k-points, on the structure relaxed from parallel spins. With the full k-points, and relaxed only where that promised a gain, this state lies 9.0 meV per Ir below parallel spins. The list leaves out further states, from +7.2 up.", "It isn't a half-metal: the minority spin has a gap of 0.19 eV, but the Fermi level lies 0.23 eV above it.", "With spin–orbit coupling, Ir's spin density can point many ways within each atom, and r²SCAN has no unique form for that. The run with it takes the locally collinear form, which follows the spin's direction at each point. The gap and Ir's spin can depend strongly on that choice, and on the code. The projected form, which is the DFT code's default and takes only the spin along one axis, tends to give narrower gaps, and the multicollinear form wider ones. None is known to be the most accurate.", "The integral of the spin density's size, whatever its direction, is 4.51 μB per formula unit with the coupling and 5.15 without it."]}}